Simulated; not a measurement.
{"film": "amorphous In–Ga–Zn oxide (In:Ga:Zn = 10:1:1)", "defect": "two H in an oxygen vacancy", "method": "Plane-wave PAW DFT in VASP 6.6.1, with the potentials In_d, Ga_d_GW, Zn, O and H, at 450 eV, in a periodic amorphous cell of about 72 metal atoms, made self-consistent at the one k-point (¼, ¼, ¼). Each run begins with a rough one in PBEsol, which in a charged cell gives a BRMIX warning, as it starts from neutral atoms. Every run is a single point at a structure that r²SCAN relaxed in our DFT code, in a cell that a learned potential had quenched. A defect's structure is a minimum from a search about one site. It needn't be the lowest there, nor its charge the stable one. The cell has one defect for about 100 O, and a uniform background cancels any charge. Its O are matched to the perfect film's by the least movement, which also names any vacant site, and a distance from the defect is from the nearest of that site and its H. r²SCAN and LAK are meta-GGAs, and HSE06 is a screened hybrid. A quadrupole coupling, as NMR sees it, is C_Q = eQV_zz/h, where V_zz is the largest principal value in size of the electric field gradient at the nucleus, with the atoms at rest and no spin. η is that tensor's asymmetry, from 0 to 1, and near 1 the sign of C_Q means little. Q is 2.85783 for ²H, −25.58 for ¹⁷O, 772 for ¹¹⁵In, 107 for ⁷¹Ga and 122 for ⁶⁷Zn, in mb (Pyykkö, Mol. Phys. 116, 1328, 2018), the last good to 8%. The cores are frozen, so their polarisation is left out. The atoms described are any H, any hydroxyl's O, the nearest metal to any H on metal and, where electrons are trapped, the nearby metal or pair of metals whose spheres gain most s electrons in r²SCAN. Beside an H, those must also match the metals that hold the electrons in our DFT code. If that leaves no O or no metal, the most changed one is added, which is that within 4 Å whose 1s level the defect moves most, up or down. In, Ga and Zn count as bonded to O within 2.65, 2.35 and 2.5 Å, and to H within 2.45, 2.2 and 2.25, and H to O within 1.3.", "film's_making": "The film is modelled by 7 cubic, periodic and stoichiometric cells of 177 atoms, with no surface and no hydrogen of their own. A learned potential cooled each from a melt, at 30 K/ps from 1,900 to 700 K, at no pressure. Most compositions were cooled more slowly, but those like this one then tend to crystallise. 1 more of this film's cells was dropped for beginning to crystallise. r²SCAN relaxed the cells to zero pressure, though a cube keeps a shear stress of about 1 GPa, and aged them: it put a vacancy (neutral, and +2) or a proton at each O, or a hydride beside each metal atom, relaxed, undid that and relaxed again, and kept any form that was over 0.04 eV lower with no O–O or metal–metal bond. A wider search can still find lower ones. A sputtered or ALD film isn't made so, and its structure may differ.", "known_errors": "Against PySCF's r²SCAN with all electrons in 11 small molecules, the gradients at In, Ga and Zn were on average 10 to 12% too small with the usual potentials, and 2 to 4% with semicore ones, which free the next s and p shells. With either they were about 4% too small at O, and 3% too large at H. In four cells of amorphous InGaZnO₄, semicore potentials raised In's by 10%, Ga's by 9% and Zn's by 4%. No value here is corrected for that. In five defects' cells with the usual potentials, a cutoff of 600 eV or four k-points moved an element's in r²SCAN by under 1% on average. No larger cell was tried, and no second code has repeated a film.", "lab_check": "Against seven measured couplings of Zn, Ga and O in crystalline oxides and hydroxides, r²SCAN's median miss was 20%, which misses our bar of 15%, LAK's 20% and HSE06's 18%. r²SCAN's were 20 to 26% too small at three Ga, 43% at the one Zn, and up to 17% too large at three O. With semicore potentials, which we tried afterwards, its median miss was 18%. We found none at In or H, or in a film.", "series": "Quadrupole couplings: pairs of H in oxygen vacancies in amorphous In–Ga–Zn oxide (In:Ga:Zn = 10:1:1)", "cell": {"name": "cell 5, site 176", "atoms_with_no_defect": "In60 Ga6 Zn6 O105", "side_Å": 13.35, "film's_density_g/cm³": 6.57}, "charge": "0", "hydrogen_is": "two H on metals", "metals_about_the_vacant_site_in_the_perfect_film": "In2Ga", "atoms_within_4_Å_of_the_defect_or_described_below,_by_their_numbers_in_this_cell,_xyz_in_Å": "the vacant site: 0.05 -0.36 -0.21; H 176: 0.00 0.00 0.00; H 177: -1.56 -0.90 -1.77; In 56: -1.68 -0.82 0.07; In 55: 1.35 0.90 0.93; In 24: -3.54 0.28 -1.96; O 132: 2.54 -0.18 -0.56; O 140: -3.79 -1.47 -0.72; O 154: -0.27 2.16 1.61; O 134: 0.77 -0.39 2.64; O 145: -3.65 -1.19 -3.62; O 162: -1.04 -2.54 1.16; Ga 63: 2.06 -0.78 -2.25; Zn 66: -3.80 -2.71 -2.22; O 94: -2.79 1.15 -0.11; O 90: 0.78 0.21 -3.20; In 8: 0.11 -1.56 -4.15; O 106: -2.66 1.58 -3.24; In 48: 0.87 -2.42 2.03; In 40: -1.49 2.79 -0.15; O 133: 1.18 -2.43 -2.35; O 122: -2.43 -0.38 2.06; O 129: -2.50 -4.00 -1.49; O 112: 2.37 2.51 0.08; O 79: 2.59 -2.61 0.68; O 143: -0.14 3.10 -1.67; O 165: -1.00 -3.44 -4.18; In 3: -1.05 0.75 3.35; Zn 69: -2.21 0.76 -5.01; In 13: -0.50 -4.40 -2.34; O 86: -1.41 -1.02 -5.50; In 21: -2.82 -2.64 -5.09", "nuclei": [{"nucleus": "²H of atom 176", "is": "an H on metal", "neighbours_(and_how_many_O_each_metal_has)": "In at 1.87 Å (4 O), In at 1.87 Å (5 O); nearest O at 2.61 and 2.71 Å", "C_Q_MHz": {"r²SCAN": 0.072, "LAK": 0.075, "HSE06": 0.074}, "η": {"r²SCAN": 0.08, "LAK": 0.08, "HSE06": 0.08}}, {"nucleus": "²H of atom 177", "is": "an H on metal", "neighbours_(and_how_many_O_each_metal_has)": "In at 1.84 Å (4 O), In at 2.31 Å (5 O); nearest O at 2.52 and 2.80 Å", "C_Q_MHz": {"r²SCAN": 0.037, "LAK": 0.039, "HSE06": 0.038}, "η": {"r²SCAN": 0.42, "LAK": 0.42, "HSE06": 0.43}}, {"nucleus": "¹⁷O of atom 94", "is": "the most changed O within 4 Å", "neighbours_(and_how_many_O_each_metal_has)": "In at 2.08 Å (5 O), In at 2.18 Å (5 O), In at 2.27 Å (4 O), In at 2.35 Å (5 O)", "from_the_defect_Å": 2.91, "in_the_perfect_film": "In at 2.04 Å (5 O), In at 2.09 Å (5 O), In at 2.12 Å (5 O)", "moved_from_there_Å": 0.28, "in_the_perfect_film_in_r²SCAN": {"C_Q_MHz": 3.35, "η": 0.93}, "C_Q_MHz": {"r²SCAN": 2.3, "LAK": 2.15, "HSE06": 2.44}, "η": {"r²SCAN": 0.61, "LAK": 0.58, "HSE06": 0.65}}, {"nucleus": "¹¹⁵In of atom 56", "is": "the nearest metal to an H on metal", "neighbours": "O at 2.13, 2.17, 2.27 and 2.34 Å; H at 1.84 and 1.87 Å; nearest metal In at 2.96 Å", "from_the_defect_Å": 1.81, "in_the_perfect_film": "O at 2.04, 2.06, 2.12, 2.13 and 2.15 Å; nearest metal In at 3.12 Å", "moved_from_there_Å": 0.35, "in_the_perfect_film_in_r²SCAN": {"C_Q_MHz": 167, "η": 0.25}, "C_Q_MHz": {"r²SCAN": -234, "LAK": -231, "HSE06": -248}, "η": {"r²SCAN": 0.23, "LAK": 0.23, "HSE06": 0.23}}], "other_atoms_within_4_Å": {"columns": "the atom (and its neighbours), its distance from the defect in Å, C_Q in MHz in the perfect film in r²SCAN, the same here in r²SCAN, LAK and HSE06, and η here in r²SCAN", "rows": ["In 55 (5 O and 1 H, was 6 O) 1.87 208 181 178 191 0.81", "In 24 (5 O and 1 H, was 5 O) 2.31 200 -188 -188 -199 0.47", "O 132 (In3Ga) 2.52 -2.85 -3.20 -3.10 -3.26 0.45", "O 140 (In2GaZn) 2.52 3.62 2.99 2.85 3.11 0.62", "O 154 (In4) 2.71 -2.12 -2.22 -2.09 -2.31 0.55", "O 134 (In4) 2.77 -2.29 -2.46 -2.36 -2.55 0.14", "O 145 (In3Zn) 2.80 3.45 3.70 3.50 3.91 0.27", "O 162 (In4) 2.80 2.42 3.31 3.12 3.45 0.35", "Ga 63 (4 O) 2.89 -15.9 21.2 21.3 21.9 0.55", "Zn 66 (4 O, was 5 O) 2.91 14.2 37.1 37.8 37.2 0.33", "O 90 (In2Ga) 2.96 4.97 5.29 4.90 5.55 0.35", "In 8 (5 O) 2.98 240 235 232 248 0.70", "O 106 (In2Zn) 3.08 4.76 4.33 3.98 4.60 0.39", "In 48 (5 O) 3.15 -249 -250 -247 -263 0.18", "In 40 (5 O) 3.16 -159 -219 -218 -232 0.55", "O 133 (In3Ga) 3.19 -3.80 -4.36 -4.20 -4.44 0.99", "O 122 (In4) 3.20 -1.32 -0.97 -0.88 -1.08 0.64", "O 129 (In3Zn) 3.25 -1.81 -1.90 -1.75 -2.03 0.47", "O 112 (In2Zn) 3.46 4.22 4.22 3.89 4.46 0.14", "O 79 (In3) 3.51 4.73 4.91 4.61 5.14 0.70", "O 143 (In3Zn) 3.53 -4.46 -4.80 -4.50 -5.08 0.28", "O 165 (In4) 3.55 -0.81 1.26 1.16 1.40 0.90", "In 3 (6 O) 3.59 -199 150 148 159 0.79", "Zn 69 (4 O) 3.70 19.1 17.3 17.6 17.5 0.32", "In 13 (6 O) 3.71 -194 -252 -250 -266 0.74", "O 86 (In3Zn) 3.74 2.63 2.40 2.30 2.40 0.31", "In 21 (6 O) 3.95 -131 -166 -164 -177 0.43"]}, "run_times": ["r²SCAN ground state, with core levels and field gradients, in VASP, 2 runs (177 to 178 atoms): 692 to 831 s each on 16 vCPUs (AMD EPYC, Intel Xeon).", "LAK ground state, with core levels and field gradients, in VASP (178 atoms): 956 s on 16 vCPUs (AMD EPYC).", "HSE06 ground state, with core levels and field gradients, in VASP (178 atoms): 3,875 s on 16 vCPUs (AMD EPYC)."]}